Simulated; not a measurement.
{"formula": "YRhTeO6", "space_group": "P-31c", "property": "Seebeck coefficient against doping and temperature", "of": {"carriers": "electrons"}, "method": {"name": "Boltzmann equation at a constant relaxation time, on HSE06's bands with spin–orbit coupling, as our own script fitted them to its levels and r²SCAN's", "program": "The DFT code and BoltzTraP2 26.3.1", "known_error": "In our only tests with gaps over 1 eV in r²SCAN, on three oxides and TiCoSb, whose gaps reach 2.2 eV, it fell short of all 14 measured coefficients, typically by a third."}, "notes": ["BoltzTraP2 interpolated the bands from 48 k-points that symmetry leaves distinct, and misses further points near the edges by about 3 meV.", "Each mass is that of one parabolic band with as many electrons and the same conductivity or Seebeck coefficient.", "The values without an axis are for grains of all orientations side by side.", "While one sign of carrier conducts, the coefficient depends on how the relaxation time changes with energy, and not on its length. The second set of values has scattering in proportion to the density of states, which in doped crystals missed measurements by more, nearly always falling short, and sometimes had the wrong sign.", "Doping only moves the Fermi level in the static crystal's bands, which is crude at 10²¹ per cm³. Phonon drag and polarons are left out, and whether the crystal can be so doped or so heated isn't calculated.", "The remaining notes are on the crystal's structure and ground state.", "In our tests on compounds of Rh, Ir, Pd, Pt or Au with oxygen or a halogen, the gap in r²SCAN was typically 30 to 50% narrower than HSE06's, which may itself be too wide."], "caution": "Some of these results are doubtful; see the notes after them.", "structure": {"cell": {"a": 5.188, "c": 9.68}, "sites": [["Y", "2b", 0, 0, 0], ["Rh", "2c", "1/3", "2/3", 0.25], ["Te", "2d", "2/3", "1/3", 0.25], ["O", "12i", 0.0137, 0.3637, 0.6392]], "relaxed_in": "r²SCAN", "starting_structure": "a guess, made by putting other elements into another crystal's structure, and relaxing or resizing it with learned potentials"}, "values": {"net_doping_per_cm3": [1e+18, 1e+19, 1e+20, 1e+21], "seebeck_coefficient_microvolt_per_K": {"300 K": [-587, -397, -247, -141], "600 K": [-777, -579, -384, -205], "900 K": [-834, -635, -438, -245]}, "seebeck_coefficient_with_scattering_by_density_of_states_microvolt_per_K": {"300 K": [-450, -256, -80, 76], "600 K": [-606, -408, -211, -24], "900 K": [-682, -483, -286, -92]}, "seebeck_coefficient_by_axis_microvolt_per_K": {"a": {"300 K": [-603, -412, -262, -146], "600 K": [-779, -581, -386, -202], "900 K": [-829, -631, -433, -238]}, "c": {"300 K": [-540, -348, -194, -113], "600 K": [-766, -569, -377, -218], "900 K": [-852, -654, -457, -271]}}, "conductivity_over_relaxation_time_1e18_per_ohm_m_s": {"300 K": [0.018, 0.18, 1.4, 8.6], "600 K": [0.0081, 0.081, 0.79, 6.8], "900 K": [0.0057, 0.057, 0.57, 5.3]}, "conductivity_over_relaxation_time_by_axis_1e18_per_ohm_m_s": {"a": {"300 K": [0.021, 0.2, 1.6, 11], "600 K": [0.0099, 0.099, 0.96, 8.4], "900 K": [0.007, 0.07, 0.69, 6.4]}, "c": {"300 K": [0.014, 0.13, 0.92, 3.8], "600 K": [0.0045, 0.045, 0.43, 3.4], "900 K": [0.0033, 0.033, 0.32, 3.0]}}, "fermi_level_above_the_conduction_band_bottom_eV": {"300 K": [-0.09, -0.03, 0.03, 0.1], "600 K": [-0.31, -0.19, -0.07, 0.06], "900 K": [-0.55, -0.37, -0.19, 0.0]}, "conductivity_mass_in_electron_masses": {"300 K": [1.5, 1.6, 2.0, 3.3], "600 K": [3.5, 3.5, 3.6, 4.2], "900 K": [4.9, 4.9, 5.0, 5.4]}, "seebeck_mass_in_electron_masses": {"300 K": [2.1, 2.2, 3.1, 5.6], "600 K": [4.5, 4.5, 4.6, 5.0], "900 K": [4.6, 4.6, 4.7, 4.7]}, "highest_power_factor_over_relaxation_time_1e10_W_per_m_K2_s": {"300 K": 17, "600 K": 28, "900 K": 32}, "doping_at_that_power_factor_per_cm3": {"300 K": 1e+21, "600 K": 1e+21, "900 K": 1e+21}, "seebeck_coefficient_at_that_power_factor_microvolt_per_K": {"300 K": -141, "600 K": -205, "900 K": -245}, "gap_of_these_bands_eV": 4.05}, "ground_state": {"method": "r²SCAN", "program": "dft", "energy_above_hull_meV_per_atom": 0, "magnetic_order": "none"}, "notes_on_the_results": {"notes": ["The bands are r²SCAN's, corrected by a fit to HSE06's own levels at 54 k-points. Near the edges the fit misses a point that is left out of it by about 25 meV, on average.", "The bands have a gap of 4.05 eV, against a gap of 2.60 eV in r²SCAN with spin–orbit coupling.", "Within 0.3 eV of their bottom, the conduction bands have minima at Γ (one valley), at K (2 valleys, 0.08 eV higher) and at a point near k = (0.67, −0.33, 0.12) (2 valleys, 0.16 eV higher). Here k is in the reciprocal axes of the conventional cell. Near the conduction band's bottom the fit misses one of HSE06's own levels by 112 meV, so a valley there may be only the fit's, and the electrons' masses and coefficients may be well off. Valleys with a barrier of under 15 meV between them count as one.", "The highest power factor is sought among the dopings of 10¹⁷ to 10²¹ per cm³ that give the coefficient the carriers' own sign, and leave the Fermi level within 0.5 eV of the gap. At 300, 600 and 900 K it is still rising at one of those limits."]}, "run_times": {"this_property": ["r²SCAN+SOC single point with band energies, 5 runs (18 atoms, 48 k-points): from 9 s (bands at 6 k-points) to 23 s (bands at 35 k-points) on 16 vCPUs (Intel Xeon), summing to 83 s.", "Gaussian-process model of a hybrid's correction to the bands, 5 runs: 1 to 2 s each on 4 vCPUs (AMD EPYC), summing to 7 s.", "HSE06+SOC single point with band energies, 7 runs (18 atoms, 32 k-points, light settings): from 2.1 min (bands at 9 k-points) to 3.9 min (bands at 6 k-points) on 32 vCPUs (Intel Xeon), summing to 19 min.", "BoltzTraP2, band interpolation and Boltzmann transport (18 atoms, 12 bands, 48 irreducible k-points): 5 s on 4 vCPUs (AMD EPYC).", "BoltzTraP2, band interpolation and search for valleys (18 atoms, 12 bands, 48 irreducible k-points): 2 s on 4 vCPUs (AMD EPYC).", "Together these used 10 vCPU-hours."]}}